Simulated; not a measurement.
{"formula": "LuBiO3", "space_group": "Pnma", "property": "electronic permittivity and Born charges", "method": {"name": "HSE06 perturbation theory, with the ions held, on the structure from r²SCAN", "program": "dft", "known_error": "In our tests of HSE06 on 19 crystals without moments, the electronic permittivity was typically 2% from the measured one, and at worst 35% too low."}, "notes": ["Those differ slightly, which adds to the error of any difference between the runs, and can by itself fail a check.", "The indices and the reflectance, at normal incidence, hold well below the gap and above the vibrations, and the polarisability is by Clausius and Mossotti's relation. A single permittivity is a mean over directions, and the single index and the reflectance follow from the mean electronic permittivity. The principal indices are listed lowest first, and the birefringence is their spread.", "Tensors have x along a and y in the plane of a and b, and a Born tensor is that of the atom at its site's listed position, with a row for each direction of the field. An element's sites are numbered in the structure's order.", "The structure's stability wasn't tested in HSE06.", "The values leave out spin–orbit coupling.", "The remaining notes are on the crystal's structure and ground state.", "With spin–orbit coupling a gap in r²SCAN is usually too narrow, so it needn't be nearer the real one than the gap without."], "caution": "Some of these results are doubtful; see the notes after them.", "values": {"electronic_permittivity": 5.01, "refractive_index": 2.24, "principal_refractive_indices": [2.206, 2.238, 2.272], "birefringence": 0.066, "reflectance_below_the_gap": 0.146, "electronic_polarisability_Å3_per_formula_unit": 9.84, "electronic_permittivity_tensor": [[4.87, 0, 0], [0, 5.01, 0], [0, 0, 5.16]], "born_charges_e": [{"site": "Lu", "mean": 3.95, "tensor": [[4.03, -0.15, 0.44], [0.01, 3.83, 0.43], [-0.1, -0.42, 3.99]]}, {"site": "Bi", "mean": 4.29, "tensor": [[4.05, 0, 0.15], [0, 4.33, 0], [0.61, 0, 4.49]]}, {"site": "O1", "mean": -2.71, "tensor": [[-2.11, 0, -0.74], [0, -2.59, 0], [-0.62, 0, -3.44]]}, {"site": "O2", "mean": -2.77, "tensor": [[-2.98, 0.39, -0.11], [0.64, -2.79, 0.18], [-0.16, 0.23, -2.52]]}]}, "structure": {"cell": {"a": 6.122, "b": 8.282, "c": 5.683}, "sites": [["Lu", "4a", 0, 0, 0], ["Bi", "4c", 0.0333, 0.25, 0.4878], ["O", "4c", 0.4538, 0.25, 0.639], ["O", "8d", 0.1828, 0.5635, 0.669]], "relaxed_in": "r²SCAN", "starting_structure": "a calculated one from the Open Quantum Materials Database"}, "ground_state": {"method": "r²SCAN", "program": "dft", "energy_above_hull_meV_per_atom": 36, "magnetic_order": "none"}, "notes_on_the_results": {"notes": ["The field's k-mesh was a little too coarse. So HSE06's response is corrected by two thirds of the change that r²SCAN shows from that mesh to a converged one, since HSE06's electronic permittivity changed by about that share in our tests. Uncorrected, the mean electronic permittivity is 4.90.", "The remaining notes are on the crystal's structure and ground state.", "Without spin–orbit coupling, a wide gap in r²SCAN of an oxide of Bi is typically within about 10% of the measured edge of absorption."]}, "run_times": {"this_property": ["HSE06 single point (20 atoms, 8 k-points): 13 s on 16 vCPUs (AMD EPYC).", "HSE06 DFPT permittivity and Born charges with their ground state (20 atoms, 8 k-points): 8.1 min on 16 vCPUs (AMD EPYC).", "r²SCAN DFPT permittivity and Born charges with their ground state (20 atoms, 8 k-points): 98 s on 4 vCPUs (AMD EPYC).", "r²SCAN DFPT permittivity and Born charges with their ground state (20 atoms, 36 k-points, further k-points of its own for the field's response): 23 s on 16 vCPUs (AMD EPYC).", "Together these used 2.4 vCPU-hours."]}}